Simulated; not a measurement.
{"formula": "CsIn(HPO4)2", "space_group": "P2_1/c", "property": "relaxed structure and formation energy", "method": {"name": "r²SCAN", "program": "dft", "known_error": "On oxides and halides in our tests, it missed measured formation enthalpies by 0.07 eV per atom and volumes by 1% on average. Its competing phases and elements may have used any of our builds. Put on one zero, their energies agreed within 0.13 meV per atom in nine of ten, but about one magnetic run in fifty ended in another state."}, "notes": ["The hull is built from a list of measured and predicted phases of these elements, in the same method. Most of those were relaxed by a learned potential and then loosely by DFT, which in a few left the potential's cell as it was.", "A label such as H1 counts that element's sites, in the structure's order.", "Our list of phases has no other structure of this formula, so none was compared.", "The gap in r²SCAN is typically 20 to 30% too narrow, by our tests."], "structure": {"cell": {"a": 5.347, "b": 9.208, "c": 14.815, "beta": 94.25}, "sites": [["Cs", "4e", 0.2371, 0.0022, 0.3908], ["In", "4e", 0.2533, 0.5377, 0.351], ["H", "4e", 0.237, 0.2079, 0.0467], ["H", "4e", 0.3326, 0.7043, 0.1746], ["P", "4e", 0.2118, 0.6525, 0.5614], ["P", "4e", 0.2693, 0.2411, 0.6917], ["O", "4e", 0.0625, 0.1543, 0.2128], ["O", "4e", 0.067, 0.1236, 0.9261], ["O", "4e", 0.2377, 0.0907, 0.7314], ["O", "4e", 0.2505, 0.6828, 0.4624], ["O", "4e", 0.2551, 0.2064, 0.5855], ["O", "4e", 0.2824, 0.6959, 0.1088], ["O", "4e", 0.3785, 0.5344, 0.6038], ["O", "4e", 0.4685, 0.6987, 0.2799]], "relaxed_in": "r²SCAN", "before_relaxation": {"source": "a measured one from the Crystallography Open Database", "space_group": "P2_1/c", "cell": {"a": 5.329, "b": 9.165, "c": 14.784, "beta": 93.85}, "sites": [["Cs", "4e", 0.2367, 0.0026, 0.391], ["In", "4e", 0.253, 0.5377, 0.3506], ["H", "4e", 0.25, 0.236, 0.059], ["H", "4e", 0.29, 0.707, 0.157], ["P", "4e", 0.2131, 0.6528, 0.5618], ["P", "4e", 0.2689, 0.2408, 0.6919], ["O", "4e", 0.0588, 0.1559, 0.2122], ["O", "4e", 0.0633, 0.123, 0.924], ["O", "4e", 0.2382, 0.0893, 0.7319], ["O", "4e", 0.2514, 0.6814, 0.4627], ["O", "4e", 0.2557, 0.2062, 0.5859], ["O", "4e", 0.2828, 0.6943, 0.1073], ["O", "4e", 0.3847, 0.5369, 0.6038], ["O", "4e", 0.4701, 0.6975, 0.2797]]}}, "values": {"formation_energy_eV_per_atom": -2.111, "energy_above_hull_meV_per_atom": 0, "cohesive_energy_eV_per_atom": 4.77, "band_gap_eV": 4.98, "gap_is_direct": true, "least_direct_gap_eV": 4.98, "density_g_per_cm3": 4.01, "volume_Å3_per_atom": 12.99, "magnetic_order": "none", "dimensions_of_bonding": 3, "is_polar": false, "nearest_neighbours_Å": {"H–O": 0.98, "P–O": 1.51, "In–O": 2.13, "Cs–O": 3.07}, "neighbours": {"Cs": "13 O at 3.07 to 3.70 Å [1 more O at 3.85 Å]", "In": "6 O at 2.13 to 2.19 Å [InO₆ octahedron, angles 82 to 101°]", "H1": "1 O at 0.98 Å, facing 1 O at 2.09 Å (O–H···O 145°)", "H2": "1 O at 0.99 Å, facing 1 O at 1.67 Å (O–H···O 168°)", "P1 and P2": "4 O at 1.51 to 1.60 Å", "O1 and O4": "1 P at 1.52 Å, 1 In at 2.13 to 2.16 Å (P–O–In 130 to 142°) and 1 Cs at 3.07 to 3.13 Å", "O2": "1 P at 1.54 Å, 1 In at 2.15 Å (P–O–In 132°) and 1 Cs at 3.61 Å", "O3": "1 P at 1.52 Å, 1 In at 2.13 Å (P–O–In 146°) and 2 Cs at 3.13 and 3.56 Å", "O5": "1 H at 0.98 Å, 1 P at 1.60 Å and 3 Cs (1 at 3.30, 1 at 3.32 and 1 at 3.44 Å)", "O6": "1 H at 0.99 Å, 1 P at 1.60 Å and 3 Cs (1 at 3.13, 1 at 3.30 and 1 at 3.70 Å)", "O7": "1 P at 1.51 Å and 1 In at 2.14 Å (P–O–In 149°)", "O8": "1 P at 1.54 Å, 1 In at 2.19 Å (P–O–In 128°) and 2 Cs at 3.51 and 3.57 Å"}, "shortest_distances_of_other_pairs_Å": {"Cs–P": 3.65}, "lowest_mixture_of_other_formulas": [{"formula": "CsInP2O7", "space_group": "P2_1/c", "share_of_atoms": 0.786, "formation_energy_eV_per_atom": -2.39, "structure_is_from": "the Materials Project"}, {"formula": "H2O", "space_group": "Cmc2_1", "share_of_atoms": 0.214, "formation_energy_eV_per_atom": -1.045, "structure_is_from": "the Materials Project"}], "energy_above_that_mixture_meV_per_atom": -9}, "measured": ["Measured at an unlisted temperature: a = 5.329 Å, b = 9.165 Å, c = 14.784 Å and β = 93.85° (Huang et al., Wuji Huaxue Xuebao 20, 1191, 2004; COD 1535659). The relaxed volume is 1.0% larger. In the measured cell, the relaxed fractional coordinates put every atom but H within 0.04 Å of its measured place, and every H within 0.34 Å. A measured place of H is often rough, above all where it was found with X-rays, which hardly see H and put it too near the atom that it is bonded to."], "notes_on_the_results": {"notes": ["DFT reaches this structure both by itself and after a learned potential has taken the relaxation's first steps. No distortion of lower symmetry was looked for, except any that an order of spins or orbitals brings, so the crystal may be unstable against one.", "Through its 6 O, In shares corners with 6 P. Through its 4 O, each P shares corners with 3 In. That count leaves out Cs.", "The formation energy is relative to bcc Cs, tetragonal In, H₂ molecules, black P (measured enthalpies usually start from red P or else from white P, which lies higher) and O₂ molecules.", "No moments survive from a start with parallel spins.", "The band gap is direct, at Γ."]}, "run_times": {"relaxation_and_ground_state": ["The learned potential PET-MAD, first guess at the structure, which DFT may not use (56 atoms): 20 s on 4 vCPUs (Intel Xeon).", "r²SCAN single point, 3 runs (56 atoms): from 16 s to 18 s (both of those: 16 k-points, spin-polarised) on 16 vCPUs (AMD EPYC), summing to 51 s.", "r²SCAN relaxation, 2 runs (56 atoms): 16 s (12 k-points, 9 steps) and 20 s (16 k-points, 7 steps) on 16 vCPUs (AMD EPYC).", "r²SCAN single point with band energies, 2 runs (56 atoms, 16 k-points): 13 s (bands at 11 k-points) and 41 s (bands at 62 k-points) on 16 vCPUs (AMD EPYC).", "Together these used 39 vCPU-minutes."]}}